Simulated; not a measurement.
{"series": "the N 1s line of N that is bonded to two Si and one H at an interface, from that of the amorphous Si₃N₄ there, by the stack", "what_changes": "the stack, and the atom's own place and strain", "about": "These values are gathered from the members' own records, and the series may have further members that aren't given here. A pair of members is compared in the methods that have both. The methods disagree on it if two put it in opposite orders, each by more than any stated margin, and it's otherwise too close to tell if one is within that margin. Signs are counted likewise. A percentage is null where the mean size is within the margin. Agreement between methods doesn't show that they're right.", "quantities": [{"quantity": "its shift, in eV", "methods_and_checks": [{"for": ["N125 in a stack of Si₃N₄ on Si(001), at interface 2", "N147 in a stack of Si₃N₄ on Si(111), 0.9 Å into the amorphous Si₃N₄ from interface 1", "N151 in a stack of Si₃N₄ on Si(001), 0.5 Å into the Si from interface 1", "N155 in a stack of Si₃N₄ on Si(111), 1.1 Å into the amorphous Si₃N₄ from interface 2"], "about": "XPS binding energies by ΔSCF in VASP 6.6.1, with plane waves to 420 eV and PAW potentials, in the screened hybrid HSE06, the meta-GGA r²SCAN and the GGA PBEsol, each self-consistent. A binding energy is the total energy with one core electron taken from one atom, less the ground state's, with the atoms held. The valence electrons relax about the hole. The hole is spherical and has no spin, and the other core electrons are frozen, so there are no multiplets, spin–orbit splittings, satellites or widths. The structures were relaxed beforehand in our DFT code's HSE06. The runs have the one k-point (¼, ¼, ¼). The electron leaves the cell, and the hole's periodic images are removed by this study's own solution of Komsa and Pasquarello's model, with the layers' calculated optical permittivities. That leaves a lone hole at its nearest interface, with the thick layer on each side going on for ever, and with any layer of under 8.5 Å between them as it is. No layer has free carriers. Each binding energy is calculated as a difference from the same line in a gas, and put on an absolute scale by the measured N 1s at 405.56 eV in NH₃ (as given in Huang, J. Chem. Theory Comput., 20, 7990, 2024). A shift uses no measured value. The valence edge of Si is its bulk's, at the layer's middle in the clean stack, in each functional's own bands, and a crystal's includes spin–orbit coupling. Its distance from this cell's last filled level is our DFT code's, with r²SCAN's for PBEsol. A measurement from the Fermi level is higher by that level's height over the edge. Against measurements, this study's HSE06 values (r²SCAN's at metals) were off on average by 0.32 eV (28.4%) in 55 shifts of atoms at interfaces or defects (with the right sign in 50 of the 51 of 0.3 eV or more), 0.33 eV (12.1%) in 16 shifts between layers (with the right sign in 16 of the 16 of 0.3 eV or more) and 0.42 eV (42% of a typical shift of 1 eV) in 38 lines counted from another element's or from a metal's Fermi level. Our marks are 25% with nine right signs in ten for each of the first two groups, and 0.5 eV for the third. By those, the first misses. Without GeO₂'s values, whose miss led us to change Ge's PAW file, the first group was 0.29 eV (26.6%) off, and the first misses. 49 more measured values have no calculated one. A measured peak's assignment to a bonding is itself often inferred, and some were measured on another shell, as Ga's and Ge's 3d. As a test of the frozen core, HSE06's shifts between gas molecules were set against all-electron ΔSCF in PySCF: N 1s was, on average over 5 shifts, 0.07 eV (2%) off. Each value is one atom's, in one small model, and atoms of one bonding differ by a few tenths of an eV in a glass. The core is frozen but for the hole."}, {"for": ["N78 in a stack of SiO₂ on Si₃N₄ (model 2), 1.0 Å into the amorphous Si₃N₄ from interface 1", "N82 in a stack of SiO₂ on Si₃N₄, 0.4 Å into the amorphous Si₃N₄ from interface 1"], "about": "XPS binding energies by ΔSCF in VASP 6.6.1, with plane waves to 420 eV and PAW potentials, in the screened hybrid HSE06, the meta-GGA r²SCAN and the GGA PBEsol, each self-consistent. A binding energy is the total energy with one core electron taken from one atom, less the ground state's, with the atoms held. The valence electrons relax about the hole. The hole is spherical and has no spin, and the other core electrons are frozen, so there are no multiplets, spin–orbit splittings, satellites or widths. The structures were relaxed beforehand in our DFT code's HSE06. The runs have the one k-point (¼, ¼, ¼). The electron leaves the cell, and the hole's periodic images are removed by this study's own solution of Komsa and Pasquarello's model, with the layers' calculated optical permittivities. That leaves a lone hole at its nearest interface, with the thick layer on each side going on for ever, and with any layer of under 8.5 Å between them as it is. No layer has free carriers. Each binding energy is calculated as a difference from the same line in a gas, and put on an absolute scale by the measured N 1s at 405.56 eV in NH₃ (as given in Huang, J. Chem. Theory Comput., 20, 7990, 2024). A shift uses no measured value. The valence edge of amorphous Si₃N₄ is its bulk's, at the layer's middle in the clean stack, in each functional's own bands, and a crystal's includes spin–orbit coupling. Its distance from this cell's last filled level is our DFT code's, with r²SCAN's for PBEsol. A measurement from the Fermi level is higher by that level's height over the edge. Against measurements, this study's HSE06 values (r²SCAN's at metals) were off on average by 0.32 eV (28.4%) in 55 shifts of atoms at interfaces or defects (with the right sign in 50 of the 51 of 0.3 eV or more), 0.33 eV (12.1%) in 16 shifts between layers (with the right sign in 16 of the 16 of 0.3 eV or more) and 0.42 eV (42% of a typical shift of 1 eV) in 38 lines counted from another element's or from a metal's Fermi level. Our marks are 25% with nine right signs in ten for each of the first two groups, and 0.5 eV for the third. By those, the first misses. Without GeO₂'s values, whose miss led us to change Ge's PAW file, the first group was 0.29 eV (26.6%) off, and the first misses. 49 more measured values have no calculated one. A measured peak's assignment to a bonding is itself often inferred, and some were measured on another shell, as Ga's and Ge's 3d. As a test of the frozen core, HSE06's shifts between gas molecules were set against all-electron ΔSCF in PySCF: N 1s was, on average over 5 shifts, 0.07 eV (2%) off. Each value is one atom's, in one small model, and atoms of one bonding differ by a few tenths of an eV in a glass. The core is frozen but for the hole."}], "members": [{"member": "N125 in a stack of Si₃N₄ on Si(001), at interface 2", "HSE06": -0.51, "r²SCAN": -0.48, "PBEsol": -0.51}, {"member": "N147 in a stack of Si₃N₄ on Si(111), 0.9 Å into the amorphous Si₃N₄ from interface 1", "HSE06": -0.44, "r²SCAN": -0.41, "PBEsol": -0.45}, {"member": "N151 in a stack of Si₃N₄ on Si(001), 0.5 Å into the Si from interface 1", "HSE06": 0.04, "r²SCAN": 0.06, "PBEsol": -0.02}, {"member": "N155 in a stack of Si₃N₄ on Si(111), 1.1 Å into the amorphous Si₃N₄ from interface 2", "HSE06": 0.16, "r²SCAN": 0.19, "PBEsol": 0.12}, {"member": "N78 in a stack of SiO₂ on Si₃N₄ (model 2), 1.0 Å into the amorphous Si₃N₄ from interface 1", "HSE06": 0.6, "r²SCAN": 0.66, "PBEsol": 0.57}, {"member": "N82 in a stack of SiO₂ on Si₃N₄, 0.4 Å into the amorphous Si₃N₄ from interface 1", "HSE06": 0.86, "r²SCAN": 0.9, "PBEsol": 0.81}], "agreement": {"margin": 0.1, "all methods": {"on_each_member's_sign": {"agree": 5, "disagree": 0, "too_close_to_tell": 1}, "on_each_pair's_order": {"agree": 14, "disagree": 0, "too_close_to_tell": 1}}, "r²SCAN against HSE06": {"on_each_member's_sign": {"agree": 5, "disagree": 0, "too_close_to_tell": 1}, "on_each_pair's_order": {"agree": 14, "disagree": 0, "too_close_to_tell": 1}, "mean_difference": 0.035, "mean_absolute_difference_as_percent_of_the_mean_size": 8.0, "mean_absolute_difference_in_changes_between_members_as_percent_of_their_mean_size": 2.3}, "PBEsol against HSE06": {"on_each_member's_sign": {"agree": 5, "disagree": 0, "too_close_to_tell": 1}, "on_each_pair's_order": {"agree": 14, "disagree": 0, "too_close_to_tell": 1}, "mean_difference": -0.0317, "mean_absolute_difference_as_percent_of_the_mean_size": 7.3, "mean_absolute_difference_in_changes_between_members_as_percent_of_their_mean_size": 4.3}}}]}